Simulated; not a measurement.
{"formula": "Rb2OsCl4F2", "space_group": "I4/mmm", "property": "relaxed structure and formation energy", "method": {"name": "r²SCAN+rVV10", "program": "dft"}, "notes": ["A learned potential took the relaxation's first steps, and DFT finished it. No distortion of lower symmetry was looked for, except any that an order of spins or orbitals brings, so the crystal may be unstable against one.", "The values with spin–orbit coupling rest on a further run, with no atom moved and the spins started along c. All the others leave it out.", "The hull is built from a list of measured and predicted phases of these elements, in the same method. Most of those were relaxed by a learned potential and then loosely by DFT, which in a few left the potential's cell as it was.", "In our tests the cohesive energies of 22 transition metals missed by 0.4 eV per atom on average, and a compound carries its elements' errors in proportion.", "The formation energy is relative to bcc Rb, hcp Os, Cl₂ molecules and F₂ molecules.", "Our list of phases has no other structure of this formula, so none was compared.", "Its gap is called direct or indirect in the zone of the magnetic cell, which is twice as large as the crystal's primitive cell and folds its bands.", "Without a U, the gap in r²SCAN+rVV10 of a compound with moments on an open d shell can be several times too narrow.", "With spin–orbit coupling a gap in r²SCAN+rVV10 is usually too narrow, so it needn't be nearer the real one than the gap without.", "The magnetic orders were compared without spin–orbit coupling, which is strong on Os, and can change which is lowest.", "r²SCAN+rVV10 can choose the wrong magnetic order, or give one to a crystal that really has none."], "caution": "Some of these results are doubtful; see the notes after them.", "values": {"formation_energy_eV_per_atom": -1.856, "energy_above_hull_meV_per_atom": 7, "cohesive_energy_eV_per_atom": 3.78, "band_gap_eV": 0.9, "gap_is_direct": false, "least_direct_gap_eV": 0.93, "density_g_per_cm3": 4.08, "volume_Å3_per_atom": 24.47, "magnetic_order": "antiferromagnetic", "kind_of_order_is_decided_in_this_method": true, "net_moment_μB_per_formula_unit": 0.0, "formation_energy_with_spin_orbit_eV_per_atom": -1.854, "band_gap_with_spin_orbit_eV": 0.64, "dimensions_of_bonding": 3, "is_polar": false, "nearest_neighbours_Å": {"Os–F": 1.91, "Os–Cl": 2.36, "Rb–Cl": 3.35}, "neighbours": {"Rb": "8 Cl at 3.35 Å and 4 F at 3.50 Å [RbCl₈F₄ cuboctahedron]", "Os": "2 F at 1.91 Å (180° apart) and 4 Cl at 2.36 Å [OsF₂Cl₄ octahedron]", "Cl": "1 Os at 2.36 Å and 4 Rb at 3.35 Å", "F": "1 Os at 1.91 Å and 4 Rb at 3.50 Å"}, "lowest_mixture_of_other_formulas": [{"formula": "Rb2OsCl6", "space_group": "I4/mmm", "share_of_atoms": 0.667, "formation_energy_eV_per_atom": -1.515, "structure_is_by_analogy": true}, {"formula": "Rb2OsF6", "space_group": "P-3m1", "share_of_atoms": 0.333, "formation_energy_eV_per_atom": -2.556, "structure_is_by_analogy": true}], "energy_above_that_mixture_meV_per_atom": 7}, "structure": {"cell": {"a": 6.951, "c": 9.116}, "sites": [["Rb", "4d", 0, 0.5, 0.25], ["Os", "2a", 0, 0, 0], ["Cl", "8h", 0.2396, 0.2396, 0], ["F", "4e", 0, 0, 0.2094]], "relaxed_in": "r²SCAN+rVV10", "before_relaxation": {"source": "a calculated one, made by putting other elements into a structure from the Materials Project or the Crystallography Open Database and relaxing it with the learned potential PET-OMat", "space_group": "I4/mmm", "cell": {"a": 7.19, "c": 9.566}, "sites": [["Rb", "4d", 0, 0.5, 0.25], ["Os", "2a", 0, 0, 0], ["Cl", "8h", 0.2325, 0.2325, 0], ["F", "4e", 0, 0, 0.2024]]}}, "notes_on_the_results": {"notes": ["By the formula's charges, its Os has four 5d electrons, and in an octahedron spin–orbit coupling usually leaves such an ion with no moment (J = 0). So the real crystal may well have no moments on Os, and no order of them. In our tests K₂OsBr₆ and Ba₂YIrO₆ kept their moments even with the coupling, though both are really non-magnetic (Warzanowski et al., doi:10.1103/PhysRevB.108.125120, 2023; and Hammerath et al., arXiv:1707.06027, 2017)."], "on_the_method": {"known_error": "On compounds with a large volume per atom in our tests, it missed measured formation enthalpies by 0.06 eV per atom and volumes by 1.7% on average. Its competing phases and elements may have used any of our builds. Put on one zero, their energies agreed within 0.13 meV per atom in nine of ten, but about one magnetic run in fifty ended in another state."}}, "run_times": {"relaxation_and_ground_state": ["The learned potential PET-MAD, first guess at the structure, which DFT may not use (9 atoms): 12 s on 4 vCPUs (AMD EPYC).", "r²SCAN+rVV10 single point, 7 runs (9 atoms): from 4 s (5×5×5 k-mesh, light settings) to 18 s (75 k-points, spin-polarised) on 4 vCPUs, summing to 81 s.", "r²SCAN+rVV10 single point, 4 runs (18 atoms, spin-polarised): from 6 s (64 k-points, light settings) to 10 s (96 k-points) on 16 vCPUs, summing to 31 s.", "r²SCAN+rVV10 relaxation (9 atoms, 75 k-points, spin-polarised, 6 steps): 11 s on 16 vCPUs (AMD EPYC).", "r²SCAN+rVV10 single point with band energies, 3 runs (18 atoms, spin-polarised): from 8 s (36 k-points, bands at 10 k-points) to 14 s (96 k-points, bands at 10 k-points) on 16 vCPUs (AMD EPYC), summing to 36 s.", "r²SCAN+rVV10+SOC single point with band energies, 2 runs (18 atoms, 36 k-points): 18 s (bands at 10 k-points) and 18 s (with a search for the band edges over many further k-points) on 16 vCPUs (AMD EPYC).", "Together these used 37 vCPU-minutes."]}}